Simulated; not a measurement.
{"material": "bilayer In₂Te₅ (group 15)", "family": "van der Waals bilayers", "design": {"layer": "In2Te5 (group 15)"}, "joint": "bilayer In₂Te₅ (group 15)", "method": "Two layers in vacuum, at 0 K, with their atoms and lattice relaxed in r²SCAN+rVV10 (PAW, 500 eV, and 700 eV for the lattice). They are also pressed up to 1.2 Å closer and relaxed again, and the lower minimum is kept. Stiffnesses are those between the layers' centres of mass, with each plane of atoms free to move as a whole, and that for shear is the mean of two directions. The parted layers keep the joint's lattice. Where a crystal has two unlike gaps that alternate, only one is calculated. Band gaps are found on a k-mesh, where any spin–orbit shift is r²SCAN's, and any shift to HSE06 is interpolated from a mesh that may be coarser. Energies and forces have no spin–orbit coupling or dipole correction. No other stacking, magnetic order or charge-density wave is sought.", "check_against_measurements": {"summary": "Against the shear modes of few-layer graphene, hBN and 18 stacks of chalcogenides, measured by Raman scattering or pump and probe, the mean shear stiffness was 38% off in a change between two of them, and it met the check's bar only without Bi₂Te₃ (Zhao et al., 2014), which had been set aside beforehand. It was too low in every case, and by 26 to 62% in the tellurides, among them MnBi₂Te₄ (Bartram et al., 2022), the only magnet or ternary, and one crystal's softer direction was threefold off (Froehlicher et al., 2017). Against breathing modes the normal stiffness was too low in 17 of 20 crystals, and most of its error is from Bi₂Te₃ and MnBi₂Te₄, whose measurements others contradict. The gap was 0.15 Å wider on average than 26 bulk crystals' (Crystallography Open Database), or 0.08 Å without the four whose outermost atoms are pnictogens. The work of separation missed its bar, and at 0.19 J/m² off in a change did no better than predicting none.", "properties": {"shear stiffness": {"bar": "met", "least_change_taken_as_resolved": "40%"}, "normal stiffness": {"bar": "missed, with an error in a change of 76% on all 20 crystals, against a bar of 28%, and 104% for predicting no change", "least_change_taken_as_resolved": "80%"}, "gap between the layers": {"bar": "missed, with an error in a change of 0.33 Å, against a bar of 0.15, and 0.64 for predicting no change", "least_change_taken_as_resolved": "0.35 Å"}}, "failed": {"work of separation": "an error in a change of 0.19 J/m², against a bar of 0.10 and 0.19 for predicting no change"}}, "start": "The layers began as they lie in a measured crystal, of space group 15 (the Crystallography Open Database's entry 2106460; Walton et al., Acta Crystallographica B 34, 41, 1978). Their gap began at 2.35 Å. Once relaxed, they were pressed 1.2 Å closer and relaxed again, which led to the same energy, within 0.002 J/m².", "spins": "The calculation has no spin polarisation.", "k_mesh": [13, 7], "values": {"normal_stiffness_GPa_per_nm": 39.2, "breathing_mode_per_cm": 23.3, "breathing_mode_share_of_rigid_motion": 0.97, "shear_stiffness_GPa_per_nm": 11.1, "shear_modes_per_cm": [9.0, 14.7], "gap_between_outermost_nuclei_angstrom": 2.646, "nearest_atoms": "Te–Te", "nearest_distance_angstrom": 4.01, "work_of_separation_J_per_m2": 0.285, "rigid_pull_angstrom_and_J_per_m2": [[-0.361, 0.0356], [-0.181, 0.0077], [-0.001, 0.0], [0.179, 0.0057], [0.359, 0.02], [0.539, 0.0391], [0.719, 0.0606], [0.899, 0.0826], [1.079, 0.1041]], "one_layer_as_it_lies_in_the_joint": {"method": "HSE06 plus r²SCAN's spin–orbit shift", "band_gap_eV": 1.71}, "bilayer": {"method": "HSE06 plus r²SCAN's spin–orbit shift", "band_gap_eV": 1.47}}, "structure_before_relaxing": {"lattice_angstrom": [[4.36, 0.0, 0.0], [-2.18, 8.33, 0.0], [0.0, 0.0, 25.92]], "symbols": ["In", "Te", "Te", "Te", "In", "Te", "Te", "In", "Te", "Te", "Te", "In", "Te", "Te"], "positions_angstrom": [[0.259, 3.116, 10.693], [0.256, 3.318, 7.803], [2.426, 4.868, 11.308], [0.047, 0.59, 11.784], [2.435, 5.071, 8.406], [0.398, 8.279, 9.676], [2.224, 7.705, 7.543], [-0.259, 4.134, 15.227], [1.934, 2.381, 14.612], [-0.047, 6.66, 14.136], [-0.256, 3.932, 18.117], [1.925, 2.179, 17.514], [1.782, 7.3, 16.244], [-0.044, 7.875, 18.377]], "layer": [0, 0, 0, 0, 0, 0, 0, 1, 1, 1, 1, 1, 1, 1]}, "structure": {"lattice_angstrom": [[4.3129, -0.001, 0.0], [-2.1587, 8.3077, 0.0], [0.0, 0.0, 25.92]], "symbols": ["In", "Te", "Te", "Te", "In", "Te", "Te", "In", "Te", "Te", "Te", "In", "Te", "Te"], "positions_angstrom": [[0.005, 3.09, 10.685], [0.004, 3.357, 7.824], [2.161, 4.832, 11.322], [0.002, 0.519, 11.638], [2.161, 5.096, 8.454], [0.007, 8.244, 9.577], [2.155, 7.664, 7.51], [-0.006, 4.14, 15.236], [2.15, 2.396, 14.599], [-0.004, 6.711, 14.283], [-0.006, 3.872, 18.097], [2.15, 2.133, 17.467], [2.145, 7.293, 16.344], [-0.003, 7.872, 18.411]], "layer": [0, 0, 0, 0, 0, 0, 0, 1, 1, 1, 1, 1, 1, 1]}, "run_times": ["r²SCAN+rVV10 relaxation of the lattice in the DFT code, 2 runs (14 atoms): 659 to 764 s each on 16 vCPUs (Intel Xeon).", "r²SCAN+rVV10 relaxation, 3 runs (7 to 14 atoms): 21 to 62 s each on 16 vCPUs (AMD EPYC).", "r²SCAN+rVV10 single points, 9 runs (14 atoms): 135 to 712 s each on 16 vCPUs (AMD EPYC, Intel Xeon).", "r²SCAN+rVV10 band edges, 4 runs (7 to 14 atoms): 17 to 45 s each on 16 vCPUs (AMD EPYC, Intel Xeon).", "r²SCAN spin–orbit band edges (7 atoms): 89 s on 16 vCPUs (AMD EPYC).", "HSE06 band edges, 2 runs (7 to 14 atoms): 115 to 827 s each on 16 vCPUs (AMD EPYC).", "r²SCAN spin–orbit band edges (14 atoms): 117 s on 60 vCPUs (AMD EPYC)."]}